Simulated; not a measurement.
{"formula": "SrPtCuIn5", "space_group": "Imm2", "property": "plasma frequency and Fermi velocity", "method": {"name": "r²SCAN", "program": "The DFT code and BoltzTraP2 26.3.1", "known_error": "In our tests on 28 metals, its plasma frequencies missed the measured ones by 13% in the median and were mostly too high, most of all in the magnets Fe and FeSn, at 1.7 and 2.6 times the measured."}, "notes": ["BoltzTraP2 interpolated the bands from 537 irreducible k-points. The sums over the Fermi surface are at 300 K, without spin–orbit coupling. The plasma frequency is Drude's, unscreened. All electrons are taken to have one mean free path λ, which isn't calculated. Correlations that make electrons heavier are left out."], "values": {"plasma_frequency_eV": 4.57, "rms_fermi_velocity_1e5_m_per_s": 8.0, "resistivity_times_mean_free_path_1e-16_ohm_m2": 20.0, "lowest_plasma_frequency_eV": 4.31, "highest_plasma_frequency_eV": 5.06, "resistivity_times_mean_free_path_along_best_axis_1e-16_ohm_m2": 16.3, "resistivity_times_mean_free_path_along_worst_axis_1e-16_ohm_m2": 22.8}, "structure": {"cell": {"a": 4.376, "b": 7.964, "c": 10.677}, "sites": [["Sr", "2a", 0, 0, 0], ["Pt", "2b", 0, 0.5, 0.2462], ["Cu", "2b", 0, 0.5, 0.755], ["In", "2b", 0, 0.5, 0.9973], ["In", "4d", 0, 0.1933, 0.3528], ["In", "4d", 0, 0.1968, 0.6591]], "relaxed_in": "r²SCAN", "starting_structure": "a calculated one from the Open Quantum Materials Database"}, "ground_state": {"method": "r²SCAN", "program": "dft", "energy_above_hull_meV_per_atom": 36, "magnetic_order": "none"}, "notes_on_the_results": {"notes": ["The plasma frequency is 5.06 eV along a, 4.31 along c and 4.31 along b, with a root mean square of 4.57. On their own k-mesh, these sums have 0.29 states per eV and atom at the Fermi level.", "The resistivity times λ is 16.3 × 10⁻¹⁶ Ω m² along a, 22.3 along b and 22.8 along c, with a harmonic mean of 20.0."]}, "run_times": {"this_property": ["r²SCAN single point with band energies (8 atoms, 288 k-points, bands at 78 k-points): 30 s on 4 vCPUs (AMD EPYC).", "r²SCAN single point with band energies, 4 runs (8 atoms, 288 k-points): from 18 s (bands at 188 k-points) to 55 s (bands at 537 k-points) on 16 vCPUs (AMD EPYC), summing to 2.1 min.", "BoltzTraP2, band interpolation and Boltzmann transport, 3 runs (8 atoms, 4 bands): from 6 s (78 irreducible k-points) to 9 s (537 irreducible k-points) on 4 vCPUs (AMD EPYC), summing to 21 s.", "Together these used 37 vCPU-minutes."]}}